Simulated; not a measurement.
{"formula": "B8O", "space_group": "Cm", "property": "effective masses", "method": {"name": "r²SCAN without spin–orbit coupling or phonons, as the bare bands' conductivity masses, averaged over each edge's carriers at 300 K", "program": "The DFT code and BoltzTraP2 26.3.1", "known_error": "In our tests against HSE06 with spin–orbit coupling, r²SCAN's mean masses were 8% off for the electrons of 12 semiconductors and 13% off for the holes of nine, which were mostly too light."}, "notes": ["A carrier's mass is the harmonic mean over directions.", "The distance to the next band is the least at one k-point, among the states within 0.1 eV of the edge.", "The calculated cell is nearly 2 copies of a smaller one. That folds the bands, so the next band can be the same one, brought from another wavevector.", "The remaining notes are on the crystal's structure and ground state.", "The gap in r²SCAN is typically 20 to 30% too narrow, by our tests."], "values": {"electron_mass_mₑ": 1.1, "electron_masses_by_direction_mₑ": {"along b": 0.54, "at 3° from c": 1.9, "at 3° from the normal to the bc plane": 2.8}, "electron_density_of_states_mass_mₑ": 2.0, "effective_density_of_conduction_states_at_300_K_per_cm3": 6.9e+19, "distance_to_the_next_conduction_band_eV": 0.96, "hole_mass_mₑ": 0.57, "hole_masses_by_direction_mₑ": {"at 9° from the normal to the bc plane": 0.38, "along b": 0.65, "at 9° from c": 0.87}, "hole_density_of_states_mass_mₑ": 0.59, "effective_density_of_valence_states_at_300_K_per_cm3": 1.1e+19, "distance_to_the_next_valence_band_eV": 0.65}, "structure": {"cell": {"a": 8.77, "b": 5.301, "c": 9.117, "beta": 110.2}, "sites": [["B", "2a", 0, 0, 0], ["B", "2a", 0.0739, 0, 0.655], ["B", "2a", 0.2031, 0, 0.9864], ["B", "2a", 0.3724, 0, 0.1438], ["B", "2a", 0.4973, 0, 0.4758], ["B", "2a", 0.5792, 0, 0.1527], ["B", "2a", 0.7053, 0, 0.4829], ["B", "2a", 0.8664, 0, 0.6534], ["B", "4b", 0.0023, 0.2204, 0.2065], ["B", "4b", 0.0751, 0.2609, 0.9216], ["B", "4b", 0.0768, 0.2349, 0.4134], ["B", "4b", 0.2022, 0.1659, 0.8186], ["B", "4b", 0.2068, 0.3305, 0.3138], ["B", "4b", 0.3672, 0.3344, 0.8245], ["B", "4b", 0.3714, 0.1698, 0.3094], ["B", "4b", 0.4949, 0.2373, 0.7179], ["O", "2a", 0.1029, 0, 0.5047], ["O", "2a", 0.4654, 0, 0.6264], ["O", "2a", 0.6107, 0, 0.0067]], "relaxed_in": "r²SCAN", "starting_structure": "a calculated one from the Materials Project"}, "ground_state": {"method": "r²SCAN", "program": "dft", "energy_above_hull_meV_per_atom": 20, "magnetic_order": "none"}, "run_times": {"this_property": ["r²SCAN single point with band energies, 5 runs (27 atoms, 63 k-points): from 18 s (bands at 78 k-points) to 26 s (bands at 292 k-points) on 16 vCPUs (AMD EPYC), summing to 1.8 min.", "r²SCAN single point with band energies (27 atoms, 63 k-points, bands at 1 k-point): 12 s on 4 vCPUs (AMD EPYC).", "BoltzTraP2, band interpolation and Boltzmann transport (27 atoms, 4 bands, 582 irreducible k-points): 7 s on 4 vCPUs (Intel Xeon).", "Together these used 30 vCPU-minutes."]}}